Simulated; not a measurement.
{"formula": "Sc6Sn2C", "space_group": "Fm-3m", "property": "surface energy and work function", "of": {"face": "(1 1 1)", "termination": "Sc3Sn, with C at 1.29 Å beneath it as cut"}, "method": {"name": "r²SCAN on a slab", "program": "dft", "known_error": "In our r²SCAN tests on four faces of Fe and Ni, work functions were 0.25 to 1.0 eV too low, and Fe's mean surface energy matched measurement; other magnets' are untested."}, "notes": ["The slab was started in the crystal's magnetic order, and no other was tried at the face.", "The surface stress is rough: in our test on one face of a metal, it went from 0.8 to 1.9 N/m with the mesh and the thickness.", "The cut breaks 16.9 Sc–Sc (3.24 Å) and 16.9 Sc–Sn (3.20 Å) bonds per nm², for the two new faces together.", "The slab is bare and stoichiometric. A learned potential (PET-OMat) chose its cut and starting positions, from which r²SCAN relaxed it. A reconstruction may have been missed, and no other thickness was tried.", "The values leave out spin–orbit coupling."], "caution": "The crystal's structure or ground state is in some doubt; see the notes after the results.", "structure": {"cell": {"a": 9.057}, "sites": [["Sc", "24e", 0.2469, 0, 0], ["Sn", "8c", 0.25, 0.25, 0.25], ["C", "4a", 0, 0, 0]], "relaxed_in": "r²SCAN", "starting_structure": "a calculated one from the Alexandria database", "slab": {"atoms": 18, "thickness_A": 10.5, "surface_cell": {"a": 6.4, "b": 6.4, "gamma": 120.0}}}, "values": {"surface_energy_J_per_m2": 1.06, "work_function_eV": 3.67, "tensile_surface_stress_averaged_over_directions_N_per_m": 1.1, "outer_atoms_move_out_from_slab_middle_A": {"Sc": -0.01, "Sn": 0.04}}, "ground_state": {"method": "r²SCAN", "program": "dft", "energy_above_hull_meV_per_atom": 39, "magnetic_order": "ferromagnetic"}, "notes_on_the_results": {"notes": ["The remaining notes are on the crystal's structure and ground state.", "DFT often gives a metal weak moments that the real one lacks, so this one's may not be real."]}, "run_times": {"this_property": ["The learned potential PET-OMat, first guess at the structure, which DFT may not use (9 atoms): 9 s on 4 vCPUs (AMD EPYC).", "The learned potential PET-OMat, screening and relaxations of candidate slabs, 3 runs (at most 96 atoms): from 26 s (1 face) to 53 s (7 faces) on 16 vCPUs (AMD EPYC), summing to 2.1 min.", "r²SCAN relaxation in a fixed cell, 3 runs (spin-polarised, cell with vacuum, 5 steps): from 31 s (18 atoms, 36 k-points) to 2.4 min (36 atoms, 24 k-points) on 16 vCPUs (Intel Xeon), summing to 5.0 min.", "r²SCAN single point, 6 runs (spin-polarised): from 30 s (18 atoms, 81 k-points, cell with vacuum) to 3.0 min (36 atoms, 54 k-points, cell with vacuum) on 16 vCPUs, summing to 9.8 min.", "Together these used 4.5 vCPU-hours.", "These runs were for 3 cuts of its faces together."]}}